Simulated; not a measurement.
{"formula": "BaPdGe3", "space_group": "Cmcm", "property": "plasma frequency and Fermi velocity", "method": {"name": "r²SCAN", "program": "The DFT code and BoltzTraP2 26.3.1", "known_error": "In our tests on 28 metals, its plasma frequencies missed the measured ones by 13% in the median and were mostly too high, most of all in the magnets Fe and FeSn, at 1.7 and 2.6 times the measured."}, "notes": ["BoltzTraP2 interpolated the bands from 428 irreducible k-points. The sums over the Fermi surface are at 300 K, without spin–orbit coupling. The plasma frequency is Drude's, unscreened. All electrons are taken to have one mean free path λ, which isn't calculated. Correlations that make electrons heavier are left out."], "caution": "The crystal's structure or ground state is in some doubt; see the notes after the results.", "structure": {"cell": {"a": 6.482, "b": 10.373, "c": 6.496}, "sites": [["Ba", "4c", 0, 0.2442, 0.25], ["Pd", "4c", 0, 0.6185, 0.25], ["Ge", "4c", 0, 0.8707, 0.25], ["Ge", "8e", 0.2633, 0, 0]], "relaxed_in": "r²SCAN", "starting_structure": "a calculated one from the Alexandria database"}, "values": {"plasma_frequency_eV": 4.76, "rms_fermi_velocity_1e5_m_per_s": 7.61, "resistivity_times_mean_free_path_1e-16_ohm_m2": 18.0, "lowest_plasma_frequency_eV": 3.24, "highest_plasma_frequency_eV": 5.41, "resistivity_times_mean_free_path_along_best_axis_1e-16_ohm_m2": 14.6, "resistivity_times_mean_free_path_along_worst_axis_1e-16_ohm_m2": 33.9}, "ground_state": {"method": "r²SCAN", "program": "dft", "energy_above_hull_meV_per_atom": 24, "magnetic_order": "none"}, "notes_on_the_results": {"notes": ["The plasma frequency is 5.41 eV along a, 5.30 along c and 3.24 along b, with a root mean square of 4.76. On their own k-mesh, these sums have 0.33 states per eV and atom at the Fermi level.", "The resistivity times λ is 14.6 × 10⁻¹⁶ Ω m² along c, 14.6 along a and 33.9 along b, with a harmonic mean of 18.0.", "The remaining notes are on the crystal's structure and ground state.", "The crystal lies 24 meV per atom above another structure of this formula, one from the Materials Project in space group I4mm."]}, "run_times": {"this_property": ["r²SCAN single point with band energies, 5 runs (10 atoms, 192 k-points): from 10 s (bands at 76 k-points) to 17 s (bands at 320 k-points) on 16 vCPUs (AMD EPYC), summing to 72 s.", "BoltzTraP2, band interpolation and Boltzmann transport, 3 runs (10 atoms): from 7 s (6 bands, 428 irreducible k-points) to 9 s (7 bands, 179 irreducible k-points) on 4 vCPUs (AMD EPYC), summing to 24 s.", "Together these used 21 vCPU-minutes."]}}